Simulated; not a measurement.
{"formula": "Li13P4N10Cl3", "space_group": "Fm-3m", "property": "refractive index and optical absorption", "method": {"name": "r²SCAN by independent particles, moved to HSE06's gap, without excitons, local fields, phonons or spin–orbit coupling", "program": "dft", "known_error": "In our tests on 54 crystals with direct gaps over 1.2 eV, it missed the refractive index measured below the gap by 3% on average, while Abbe numbers were about a quarter too high, and absorption near the edge was often only half the measured."}, "notes": ["The onsets rest on HSE06's gap, which is too narrow in such halides, and leave out excitons, which lower a real edge and so take back part of that error. In our tests on five, that gap lay from 1.5 eV under the measured edge of absorption to 0.3 above it.", "The remaining notes are on the crystal's structure and ground state.", "The gap in r²SCAN is typically 20 to 30% too narrow, by our tests."], "structure": {"cell": {"a": 13.852}, "sites": [["Li", "24e", 0.144, 0, 0], ["Li", "32f", 0.3718, 0.3718, 0.3718], ["Li", "48h", 0, 0.1821, 0.1821], ["P", "32f", 0.1776, 0.1776, 0.1776], ["N", "32f", 0.1123, 0.1123, 0.1123], ["N", "48g", 0.1133, 0.25, 0.25], ["Cl", "24e", 0.3162, 0, 0]], "relaxed_in": "r²SCAN", "starting_structure": "a measured one from the Crystallography Open Database"}, "values": {"refractive_index_at_long_wavelengths": 1.85, "electronic_permittivity": 3.41, "refractive_index_at_589_nm": 1.87, "abbe_number": 45, "onset_of_direct_absorption_at_1_per_μm_eV": 6.06, "onset_above_band_gap_eV": 1.0, "onset_of_direct_absorption_at_10_per_μm_eV": 6.9, "direct_absorption_at_589_nm_per_μm": 0, "efficiency_of_an_ideal_solar_cell_0.5_μm_thick_by_direct_absorption_percent": 0.0}, "ground_state": {"method": "r²SCAN", "program": "dft", "energy_above_hull_meV_per_atom": 0, "magnetic_order": "none"}, "notes_on_the_results": {"notes": ["Every transition is moved up by 0.86 eV, which makes the least direct gap 5.30 eV, as in HSE06. The band gap in HSE06 is 5.06 eV, and without phonons nothing is absorbed between the two.", "The transition across r²SCAN's least direct gap, at Γ, is forbidden or nearly so: its Kane energy 2|p|²/m is under 0.01 eV. The first transition at that point whose mean Kane energy is 1 eV or more lies 1.53 eV higher.", "Direct absorption that is under 1 per μm, but can still matter in a thick piece, begins at the least direct gap of 5.30 eV.", "Up to 12 eV, the mean ε₂, smoothed by 0.1 eV, has peaks of 4.6 at 7.8 eV and 6.7 at 9.9 eV."]}, "run_times": {"this_property": ["HSE06 single point with band energies (60 atoms, 2×2×2 k-mesh, bands at 1 k-point): 33 s on 16 vCPUs (AMD EPYC).", "r²SCAN single point with independent-particle optics, 2 runs (60 atoms, 3×3×3 k-mesh): 34 s (1 k-point for the optics, 94 empty bands) and 11 min (154 empty bands, k·p interpolation between the k-points) on 4 vCPUs (AMD EPYC).", "Together these used 56 vCPU-minutes."]}}